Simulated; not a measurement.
{"formula": "CsScGeBr6", "space_group": "P312", "property": "spin–orbit splittings at the band edges", "method": {"name": "r²SCAN with spin–orbit coupling", "program": "dft", "known_error": "In our tests on 11 semiconductors with no atom heavier than tellurium, r²SCAN's split-off energies were typically 5% under the measured ones (in Carrier and Wei, arXiv:cond-mat/0403409), while its gaps are usually too narrow, and its spin splittings have had only one test against measurement (Sakano et al., arXiv:1205.3005)."}, "notes": ["The bands, and so the gap, were made self-consistent with spin–orbit coupling, with no atom moved.", "Coordinates of k are in the reciprocal axes of the conventional cell.", "The remaining notes are on the crystal's structure and ground state.", "The gap of a halide in r²SCAN+rVV10 is typically 25 to 35% too narrow, by our tests."], "structure": {"cell": {"a": 7.011, "c": 8.038}, "sites": [["Cs", "1a", 0, 0, 0], ["Sc", "1d", "1/3", "2/3", 0.5], ["Ge", "1f", "2/3", "1/3", 0.5], ["Br", "6l", 0.0143, 0.3723, 0.6923]], "relaxed_in": "r²SCAN+rVV10", "starting_structure": "a calculated one from the Alexandria database"}, "values": {"r²SCAN_gap_without_the_coupling_eV": 3.01, "r²SCAN_gap_with_the_coupling_eV": 2.95, "valence_top_at": "near k = (0.21, 0.17, 0.5)", "conduction_bottom_at": "near k = (0.21, 0.17, 0.08)", "valence_spin_splitting_meV": 72, "conduction_spin_splitting_meV": 19}, "ground_state": {"method": "r²SCAN+rVV10", "program": "dft", "energy_above_hull_meV_per_atom": 48, "magnetic_order": "none"}, "notes_on_the_results": {"notes": ["Without the coupling, neither edge is a threefold level that lies clear of the other bands, so no split-off energy is given.", "Spins at the valence edge: the band's two branches lie 72 meV apart. The edge is a valley away from the k-points at which time reversal makes them meet, so it has no linear coefficient. Of such points the band comes nearest to the edge at L, 68 meV lower, near which its branches part by 2αk, with α of 0.30 eV Å along [0 1 0], 0.16 along [2 1 0], and next to nothing at right angles to both.", "Spins at the conduction edge: the band's two branches lie 19 meV apart. The edge is a valley away from the k-points at which time reversal makes them meet, so it has no linear coefficient. Of such points the band comes nearest to the edge at M, 31 meV higher, near which its branches part by 2αk, with α of 0.09 eV Å along [2 1 0] and next to nothing across it."]}, "run_times": {"this_property": ["r²SCAN single point, 2 runs (9 atoms): 4 s (48 k-points) and 7 s (150 k-points) on 4 vCPUs (AMD EPYC).", "r²SCAN single point with band energies, 2 runs (9 atoms, 48 k-points): 8 s (bands at 40 k-points) and 10 s (bands at 42 k-points) on 4 vCPUs (AMD EPYC).", "r²SCAN+SOC single point with band energies (9 atoms, 48 k-points, with a search for the band edges over many further k-points): 20 s on 16 vCPUs (Intel Xeon).", "Together these used 7.3 vCPU-minutes."]}}